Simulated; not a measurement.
{"formula": "BaPt4Ge", "space_group": "C2/m", "property": "relaxed structure and formation energy", "method": {"name": "r²SCAN", "program": "our DFT code", "known_error": "On alloys and other crystals with few anions or none in our tests, it missed measured formation enthalpies by 0.05 eV per atom and volumes by 1.5% on average. Its competing phases and elements may have used any of our builds. Put on one zero, their energies agreed within 0.13 meV per atom in nine of ten, but about one magnetic run in fifty ended in another state."}, "notes": ["A learned potential took the relaxation's first steps, and DFT finished it. No distortion of lower symmetry was looked for, except any that an order of spins or orbitals brings, so the crystal may be unstable against one.", "The values with spin–orbit coupling rest on a further run, with no atom moved. All the others leave it out. In our tests on six compounds, our DFT code and VASP differed by 0.01 eV per atom on average in the coupling's effect on the formation energy.", "The hull is built from a list of measured and predicted phases of these elements, in the same method. Most of those were relaxed by a learned potential and then loosely by DFT, which in a few left the potential's cell as it was.", "In our tests the cohesive energies of 22 transition metals missed by 0.4 eV per atom on average, and a compound carries its elements' errors in proportion.", "The states at the Fermi level are averaged over about 0.1 eV.", "A label such as Pt1 counts that element's sites, in the structure's order.", "The formation energy is relative to bcc Ba, fcc Pt and diamond Ge.", "Our list of phases has no other structure of this formula, so none was compared."], "structure": {"cell": {"a": 10.226, "b": 7.149, "c": 7.037, "beta": 110.16}, "sites": [["Ba", "4i", 0.1628, 0, 0.7682], ["Pt", "4g", 0, 0.2518, 0], ["Pt", "4i", 0.2018, 0, 0.2601], ["Pt", "8j", 0.1158, 0.3048, 0.4119], ["Ge", "4i", 0.4242, 0, 0.204]], "relaxed_in": "r²SCAN", "before_relaxation": {"source": "a calculated one from the Alexandria database", "space_group": "C2/m", "cell": {"a": 10.312, "b": 7.256, "c": 7.047, "beta": 110}, "sites": [["Ba", "4i", 0.1632, 0, 0.7704], ["Pt", "4g", 0, 0.2554, 0], ["Pt", "4i", 0.1967, 0, 0.2603], ["Pt", "8j", 0.1158, 0.3059, 0.4146], ["Ge", "4i", 0.422, 0, 0.2083]]}}, "values": {"formation_energy_eV_per_atom": -0.586, "energy_above_hull_meV_per_atom": 101, "cohesive_energy_eV_per_atom": 5.36, "band_gap_eV": 0.0, "states_at_fermi_level_per_eV_per_atom": 0.33, "unenhanced_sommerfeld_coefficient_mJ_per_K2_per_mol_of_atoms": 0.78, "density_g_per_cm3": 13.62, "volume_Å3_per_atom": 20.12, "magnetic_order": "none", "formation_energy_with_spin_orbit_eV_per_atom": -0.548, "band_gap_with_spin_orbit_eV": 0.0, "states_at_fermi_level_with_spin_orbit_per_eV_per_atom": 0.33, "dimensions_of_bonding": 3, "is_polar": false, "nearest_neighbours_Å": {"Pt–Ge": 2.44, "Ba–Pt": 3.23}, "neighbours": {"Ba": "13 Pt at 3.23 to 3.73 Å and 3 Ge (1 at 3.30 and 2 at 3.70 Å) [1 more Ge at 4.16 Å]", "Pt1": "2 Ge at 2.56 Å, 4 Pt (2 at 2.75 and 2 at 2.87 Å) and 4 Ba (2 at 3.25 and 2 at 3.72 Å) [2 more Pt at 3.55 to 3.60 Å]", "Pt2": "1 Ge at 2.44 Å, 6 Pt (2 at 2.70, 2 at 2.79 and 2 at 2.87 Å) and 3 Ba (1 at 3.34, 1 at 3.67 and 1 at 3.73 Å)", "Pt3": "1 Ge at 2.44 Å, 6 Pt at 2.70 to 3.03 Å and 3 Ba (1 at 3.23, 1 at 3.26 and 1 at 3.46 Å) [1 more Ge at 3.19 Å]", "Ge": "5 Pt (3 at 2.44 and 2 at 2.56 Å), 3 Ba (1 at 3.30 and 2 at 3.70 Å) and 1 Ge at 3.70 Å [2 more Pt at 3.19 Å]"}, "lowest_mixture_of_other_formulas": [{"formula": "Ba2Pt8Ge", "space_group": "Amm2", "share_of_atoms": 0.611, "formation_energy_eV_per_atom": -0.67, "structure_is_by_analogy": true}, {"formula": "BaPt5Ge3", "space_group": "Cmcm", "share_of_atoms": 0.25, "formation_energy_eV_per_atom": -0.684, "structure_is_from": "Alexandria"}, {"formula": "BaPt3Ge", "space_group": "P4mm", "share_of_atoms": 0.139, "formation_energy_eV_per_atom": -0.77, "structure_is_from": "our own calculations"}], "energy_above_that_mixture_meV_per_atom": 101}, "notes_on_the_results": {"notes": ["No lower state came from starting with parallel spins."]}, "run_times": {"relaxation_and_ground_state": ["The learned potential PET-MAD, first guess at the structure, which DFT may not use (12 atoms): 10 s on 4 vCPUs (AMD EPYC).", "Our DFT code, r²SCAN single point, 2 runs (12 atoms): 12 s (144 k-points, light settings) and 34 s (48 k-points, spin-polarised) on 4 vCPUs.", "Our DFT code, r²SCAN single point, 3 runs (12 atoms): from 10 s (384 k-points) to 11 s (144 k-points, spin-polarised, light settings) on 16 vCPUs, summing to 31 s.", "Our DFT code, r²SCAN relaxation (12 atoms, 180 k-points, 7 steps): 21 s on 16 vCPUs (Intel Xeon).", "Our DFT code, r²SCAN single point with band energies (12 atoms, 189 k-points, bands at 278 k-points): 47 s on 16 vCPUs (Intel Xeon).", "Our DFT code, r²SCAN single point with density of states (12 atoms, 72 k-points, 576-point k-mesh for the density of states): 17 s on 16 vCPUs (Intel Xeon).", "Our DFT code, r²SCAN+SOC single point with density of states (12 atoms, 72 k-points, 576-point k-mesh for the density of states): 63 s on 16 vCPUs (Intel Xeon).", "Together these used 51 vCPU-minutes."]}}